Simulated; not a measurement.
{"material": "amorphous SiO₂/largely crystalline HfO₂ with an oxide layer of 75% Y and 25% Sc", "family": "dipole layers between amorphous silica and largely crystalline hafnia", "design": {"dopant": "Y", "codopant": "Sc", "share": 25}, "added_cations_1e14_per_cm2": {"Sc": 1.81, "Y": 5.44}, "method": "Learned potentials made this structure. NEP89 quenched the two films, and PET-MAD relaxed them, and then, with every mass set to 25 u, melted the middle of the stack at 5000 K, held it at 3200 K for 4.5 ps, cooled it to 1400 K in 9 ps and then to 100 K, and relaxed it. r²SCAN at 500 eV (PAW, Γ point, dipole correction) then relaxed it for up to 12 steps, towards 0.12 eV/Å. Atoms tagged 0 stayed where the potentials put them, and those tagged 2 moved as one body. The undoped stacks' and crystalline oxides' values were calculated beforehand in the DFT code, with the same PAW files. A threshold shift is the vacuum step of a blank, which is the same stack with a layer of HfO₂, less this stack's.", "check_against_measurements": "This method missed its check: for six elements, differences between mean shifts were 0.32 V off, where 0.25 was allowed and predicting no change gives 0.44. That supports a large change's direction, and not its size. The other quantities are unchecked. Measured with Sc alone, in other stacks: −0.05 V for a whole film of its oxide, with fixed charge taken out (Adachi et al., ECS Transactions 11(4), 157, 2007). Measured with Y alone, in other stacks: −0.14 V for 0.1 nm of its oxide, and −0.22 V for 0.7 nm (Zheng et al., IEEE Transactions on Electron Devices, 2022).", "limits": "There is no silicon channel, gate metal or fixed charge, and the layer was put at the interface by hand. The potentials have no explicit long-range electrostatics. PET-MAD's energies favour large dipoles more than r²SCAN's do, so it probably exaggerates differences between layers. The slab's free faces can set its gap. The melt's height is fixed by an assumed volume for each oxide, which the added thickness mostly repeats.", "note": "This is one small glass. Its step scatters from glass to glass by 0.6 to 1.2 V, depending on the layer, so only the mean of many is a prediction. A state's shares are as the DFT code divides it among the atoms, and another division would give other shares.", "zero_of_the_shifts": "The blank only adds HfO₂ to HfO₂, which should shift nothing, yet its vacuum step lies 0.26 ± 0.05 V from that of the stack with no layer, for an unknown cause. So the zero of these shifts is unsure by about that much, and those from the blank were mostly more negative than the measured ones.", "threshold_shift_of_all_cells_V": {"mean": -0.371, "standard_error": 0.071, "cells": 128, "mean_from_the_stack_with_no_layer": -0.106}, "r2SCAN": {"vacuum_step_hafnia_less_silica_eV": -2.05, "slab_gap_eV": 3.545, "highest_filled_state_shares": {"O": 0.95, "Si": 0.03, "Hf": 0.0, "Y": 0.01, "Sc": 0.01}, "lowest_empty_state_shares": {"O": 0.39, "Si": 0.0, "Hf": 0.61, "Y": 0.0, "Sc": 0.0}, "threshold_shift_V": 0.755, "largest_force_left_eV_per_angstrom": 0.069, "dopants": {"Sc": {"effective_coordination_number": 4.22, "oxygen_bond_angstrom": 2.018, "share_of_its_oxygens_on_Si": 0.78, "share_of_its_oxygens_on_Hf": 0.33}, "Y": {"effective_coordination_number": 5.09, "oxygen_bond_angstrom": 2.258, "share_of_its_oxygens_on_Si": 0.57, "share_of_its_oxygens_on_Hf": 0.57}}, "Si_O_Si_bridges": 36, "oxygens_on_one_Si": 24, "O_O_bonds": 0}, "structure_from_the_learned_potentials": {"cell_angstrom": [10.5, 10.5, 29.0], "elements": "O O Si O O O O Si O O O Si O O O Si O Si Si O O O O O O O Si O Si Si O O O Si O O Si O Si O Si O O O O Si O O Si O Si O O O O Si O O Si O O Si Si O O Si Si O Si Si O O O O Hf O O O O O O O O O Hf Hf O Hf Hf O O Hf O Hf O O O Hf O Hf Hf O O O O O O Hf Hf O O O Hf Hf O O Hf O Hf O O Hf O O O Hf O O O O Hf Hf O Hf O O O Hf O O O O Hf Hf O O O O O O O Y O Y Y O Y O Sc Sc O Y Y O", "tags": "10001001100001100100101100100110101011111001100111110011100001001111001122121112221222121112211211212121222122111212121122221221111222112111212111111111111111111111", "positions_angstrom": [[6.47, 9.486, 9.76], [10.329, 9.98, 5.435], [3.38, 1.358, 6.138], [6.757, 5.049, 8.332], [0.563, 9.653, 10.079], [6.169, 8.656, 5.635], [4.841, 9.188, 7.817], [3.776, 6.784, 16.208], [2.663, 6.984, 11.434], [3.032, 5.545, 5.21], [8.821, 7.913, 5.511], [7.364, 7.682, 6.178], [7.902, 3.769, 6.363], [8.011, 7.498, 10.385], [2.545, 4.144, 11.831], [0.332, 0.782, 6.253], [10.494, 8.426, 7.543], [3.948, 2.184, 9.154], [10.331, 9.633, 8.632], [9.469, 2.91, 8.359], [0.134, 6.32, 11.83], [4.723, 3.605, 8.959], [4.646, 6.194, 9.733], [2.597, 2.418, 9.965], [10.488, 4.592, 6.655], [1.016, 7.548, 5.244], [9.375, 3.337, 9.917], [3.54, 8.05, 5.872], [9.413, 3.357, 6.798], [4.156, 7.284, 10.909], [6.845, 2.02, 16.543], [0.295, 0.471, 7.857], [8.969, 4.859, 9.923], [10.304, 8.426, 5.913], [4.679, 7.691, 15.273], [1.853, 0.997, 5.818], [0.216, 9.966, 11.677], [3.986, 8.781, 10.214], [1.765, 3.727, 10.503], [5.622, 4.719, 13.471], [8.005, 0.824, 16.608], [9.912, 2.078, 5.931], [6.963, 6.157, 5.874], [6.308, 4.548, 10.902], [1.314, 4.688, 9.228], [3.625, 4.202, 5.976], [1.872, 6.428, 7.375], [9.061, 9.861, 11.898], [7.705, 8.497, 9.224], [4.818, 0.856, 9.745], [5.602, 4.891, 9.495], [0.941, 8.759, 12.494], [3.558, 1.579, 7.745], [3.666, 2.724, 5.286], [5.239, 7.317, 12.073], [4.91, 9.733, 9.337], [6.332, 2.392, 12.456], [4.324, 0.111, 5.671], [2.386, 6.914, 5.892], [5.187, 4.408, 6.343], [7.48, 7.823, 7.778], [1.359, 7.175, 12.386], [4.714, 9.126, 6.216], [2.556, 3.998, 7.199], [0.58, 0.876, 12.356], [8.723, 7.213, 15.54], [6.642, 3.996, 12.403], [0.248, 3.202, 10.892], [6.7, 4.818, 6.72], [1.29, 4.928, 7.611], [9.47, 8.543, 16.159], [8.751, 9.73, 8.992], [6.376, 5.64, 23.726], [1.126, 8.394, 21.965], [2.952, 3.084, 18.515], [1.117, 5.666, 21.774], [8.53, 7.394, 18.657], [1.369, 4.665, 17.845], [9.768, 5.971, 15.701], [4.63, 8.396, 21.954], [4.628, 0.421, 21.769], [6.376, 0.39, 23.721], [8.178, 4.437, 12.732], [2.873, 5.642, 23.72], [9.878, 9.514, 22.263], [8.124, 1.677, 23.358], [2.86, 4.429, 20.099], [8.124, 6.926, 23.356], [1.13, 0.692, 19.599], [1.204, 9.824, 18.077], [3.419, 5.301, 15.595], [4.626, 1.679, 23.352], [4.624, 3.145, 21.963], [4.632, 0.453, 19.592], [7.962, 4.272, 18.108], [9.875, 8.079, 23.79], [4.612, 4.388, 18.11], [8.133, 0.593, 19.798], [6.373, 8.081, 23.777], [4.643, 5.802, 19.59], [4.625, 6.931, 23.347], [4.48, 9.528, 18.159], [6.373, 2.831, 23.787], [1.347, 2.025, 18.046], [1.121, 3.142, 21.962], [9.873, 5.637, 23.726], [8.132, 8.391, 21.965], [9.907, 8.747, 18.132], [9.871, 4.261, 22.256], [9.872, 2.829, 23.783], [6.274, 6.915, 19.569], [9.902, 4.828, 19.986], [7.981, 5.685, 19.592], [2.872, 4.262, 22.256], [9.834, 9.751, 20.034], [2.879, 8.081, 23.777], [2.74, 8.432, 18.424], [9.879, 0.388, 23.735], [1.234, 5.609, 15.469], [0.727, 7.404, 18.748], [2.873, 2.83, 23.783], [2.878, 9.513, 22.252], [8.131, 0.415, 21.778], [4.627, 5.666, 21.77], [9.747, 1.808, 19.572], [1.124, 1.677, 23.355], [2.88, 0.389, 23.719], [1.674, 6.649, 13.894], [4.493, 2.055, 14.474], [6.401, 9.805, 20.112], [6.208, 3.164, 18.186], [6.376, 4.262, 22.257], [8.122, 3.138, 21.963], [1.122, 6.928, 23.354], [6.548, 1.793, 19.566], [8.312, 7.633, 13.971], [8.123, 5.665, 21.774], [1.234, 5.721, 19.618], [2.961, 6.966, 19.812], [2.821, 9.735, 20.109], [1.121, 0.419, 21.774], [2.902, 1.731, 20.011], [6.382, 9.514, 22.252], [6.292, 1.358, 14.29], [8.494, 2.261, 10.716], [9.41, 1.556, 16.585], [4.51, 1.867, 18.077], [1.154, 3.848, 14.555], [4.464, 6.938, 17.717], [6.308, 4.437, 20.105], [2.284, 7.358, 16.597], [6.096, 6.902, 13.938], [8.449, 1.43, 13.821], [7.299, 0.638, 11.218], [10.07, 2.64, 13.064], [6.537, 10.222, 13.109], [10.01, 3.216, 17.867], [7.309, 10.317, 15.532], [8.407, 9.77, 13.824], [8.806, 6.023, 11.416], [8.06, 10.243, 17.918], [6.395, 8.268, 17.84], [3.465, 3.81, 13.798], [7.241, 6.974, 16.17]]}, "structure_after_r2SCAN": {"cell_angstrom": [10.5, 10.5, 29.0], "elements": "O O Si O O O O Si O O O Si O O O Si O Si Si O O O O O O O Si O Si Si O O O Si O O Si O Si O Si O O O O Si O O Si O Si O O O O Si O O Si O O Si Si O O Si Si O Si Si O O O O Hf O O O O O O O O O Hf Hf O Hf Hf O O Hf O Hf O O O Hf O Hf Hf O O O O O O Hf Hf O O O Hf Hf O O Hf O Hf O O Hf O O O Hf O O O O Hf Hf O Hf O O O Hf O O O O Hf Hf O O O O O O O Y O Y Y O Y O Sc Sc O Y Y O", "tags": "10001001100001100100101100100110101011111001100111110011100001001111001122121112221222121112211211212121222122111212121122221221111222112111212111111111111111111111", "positions_angstrom": [[6.441, 9.429, 9.739], [10.329, 9.98, 5.435], [3.38, 1.358, 6.138], [6.757, 5.049, 8.332], [0.575, 9.581, 10.062], [6.169, 8.656, 5.635], [4.841, 9.188, 7.817], [3.462, 6.442, 16.022], [2.565, 6.977, 11.361], [3.032, 5.545, 5.21], [8.821, 7.913, 5.511], [7.364, 7.682, 6.178], [7.902, 3.769, 6.363], [8.002, 7.47, 10.369], [2.535, 4.189, 11.738], [0.332, 0.782, 6.253], [10.494, 8.426, 7.543], [3.957, 2.18, 9.149], [10.331, 9.633, 8.632], [9.469, 2.91, 8.359], [0.037, 6.228, 11.712], [4.723, 3.605, 8.959], [4.579, 6.206, 9.635], [2.597, 2.393, 9.951], [10.488, 4.592, 6.655], [1.016, 7.548, 5.244], [9.368, 3.331, 9.915], [3.54, 8.05, 5.872], [9.413, 3.357, 6.798], [4.051, 7.273, 10.814], [6.51, 1.6, 16.348], [0.295, 0.471, 7.857], [8.884, 4.819, 9.978], [10.304, 8.426, 5.913], [4.373, 7.39, 15.147], [1.853, 0.997, 5.818], [0.168, 9.87, 11.642], [3.908, 8.793, 10.172], [1.742, 3.703, 10.455], [5.405, 4.547, 13.4], [7.649, 0.39, 16.388], [9.912, 2.078, 5.931], [6.963, 6.157, 5.874], [6.236, 4.581, 10.889], [1.279, 4.677, 9.211], [3.625, 4.202, 5.976], [1.872, 6.428, 7.375], [9.008, 9.796, 11.766], [7.707, 8.48, 9.219], [4.853, 0.852, 9.722], [5.568, 4.916, 9.461], [0.805, 8.637, 12.493], [3.558, 1.579, 7.745], [3.666, 2.724, 5.286], [5.147, 7.277, 11.959], [4.888, 9.716, 9.328], [6.199, 2.298, 12.306], [4.324, 0.111, 5.671], [2.386, 6.914, 5.892], [5.187, 4.408, 6.343], [7.48, 7.823, 7.778], [1.248, 7.064, 12.31], [4.714, 9.126, 6.216], [2.556, 3.998, 7.199], [0.537, 0.774, 12.31], [8.477, 6.949, 15.275], [6.496, 3.903, 12.35], [0.249, 3.152, 10.849], [6.7, 4.818, 6.72], [1.29, 4.928, 7.611], [9.228, 8.254, 15.922], [8.739, 9.736, 8.986], [5.97, 5.166, 23.464], [0.72, 7.92, 21.703], [2.565, 2.652, 18.248], [0.712, 5.192, 21.512], [8.166, 6.955, 18.423], [0.99, 4.279, 17.576], [9.481, 5.685, 15.467], [4.224, 7.922, 21.691], [4.223, -0.053, 21.506], [5.97, -0.084, 23.459], [8.006, 4.344, 12.754], [2.468, 5.167, 23.457], [9.473, 9.04, 22.0], [7.718, 1.203, 23.096], [2.459, 3.978, 19.84], [7.719, 6.452, 23.093], [0.733, 0.282, 19.357], [0.82, 9.416, 17.868], [3.126, 4.959, 15.443], [4.22, 1.205, 23.09], [4.219, 2.67, 21.701], [4.25, 0.031, 19.338], [7.558, 3.869, 17.84], [9.47, 7.605, 23.528], [4.225, 3.96, 17.859], [7.743, 0.163, 19.546], [5.968, 7.607, 23.515], [4.26, 5.363, 19.343], [4.22, 6.457, 23.085], [4.085, 9.115, 17.932], [5.968, 2.357, 23.524], [0.94, 1.626, 17.826], [0.716, 2.668, 21.7], [9.467, 5.163, 23.464], [7.726, 7.917, 21.703], [9.532, 8.326, 17.914], [9.465, 3.787, 21.993], [9.467, 2.355, 23.521], [5.907, 6.462, 19.365], [9.514, 4.373, 19.715], [7.596, 5.247, 19.339], [2.466, 3.788, 21.993], [9.425, 9.315, 19.792], [2.473, 7.606, 23.514], [2.351, 8.024, 18.224], [9.473, -0.086, 23.472], [0.941, 5.31, 15.274], [0.35, 6.988, 18.53], [2.467, 2.356, 23.52], [2.473, 9.039, 21.989], [7.726, -0.059, 21.515], [4.221, 5.192, 21.508], [9.346, 1.384, 19.363], [0.718, 1.203, 23.092], [2.474, -0.085, 23.457], [1.503, 6.441, 13.794], [4.297, 1.808, 14.276], [6.012, 9.34, 19.846], [5.817, 2.74, 17.953], [5.97, 3.788, 21.995], [7.716, 2.664, 21.7], [0.717, 6.454, 23.092], [6.149, 1.347, 19.326], [8.113, 7.36, 13.698], [7.717, 5.191, 21.511], [0.85, 5.29, 19.359], [2.575, 6.518, 19.576], [2.429, 9.307, 19.884], [0.715, -0.055, 21.511], [2.518, 1.299, 19.752], [5.976, 9.04, 21.99], [6.082, 1.112, 14.051], [8.522, 2.251, 10.76], [9.053, 1.113, 16.463], [4.125, 1.437, 17.824], [0.902, 3.58, 14.339], [4.135, 6.526, 17.534], [5.916, 3.974, 19.846], [1.964, 7.003, 16.415], [5.848, 6.7, 13.813], [8.24, 1.197, 13.681], [7.249, 0.626, 11.054], [9.865, 2.461, 12.924], [6.375, 10.068, 12.789], [9.613, 2.824, 17.652], [7.007, 9.954, 15.239], [8.198, 9.535, 13.572], [8.667, 5.99, 11.474], [7.64, 9.79, 17.675], [6.024, 7.87, 17.667], [3.279, 3.567, 13.659], [6.991, 6.761, 15.912]]}, "run_times": ["melt and quench of 2 cells with the learned potential PET-MAD, 64 runs (164 atoms): 2,374 to 6,176 s each on 4 vCPUs (AMD EPYC, Intel Xeon).", "r²SCAN relaxation, 128 runs (164 atoms): 116 to 1,543 s each on 16 vCPUs (AMD EPYC, Intel Xeon).", "HSE06 single point, 4 runs (164 atoms): 417 to 856 s each on 16 vCPUs (AMD EPYC, Intel Xeon)."]}